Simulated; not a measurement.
{"formula": "Zn4P6N12S", "space_group": "I-43m", "property": "point defect", "of": {"defect": "interstitial H"}, "method": {"name": "r²SCAN supercell at one k-point, searched from several starting structures in PBEsol, corrected for its size, and set against HSE06's band edges", "program": "VASP 6.6.1, with our DFT code for the band edges and the permittivity, and pydefect 0.10.1 for the correction", "known_error": "Hydrogen's levels were 0.07 eV from measured ones on average in eight semiconductors, though in wide gaps it came out deep where a shallow state is also seen; formation energies were 0.5 eV off for Schottky and Frenkel pairs, nearly all in halides, and a like calculation of neutral oxygen vacancies was 0.8 eV off."}, "notes": ["Charges from +1 to −1 were calculated, in a supercell of 92 atoms whose images lie 11.6 Å apart. There, at one mean-value k-point, away from Γ, VASP relaxed eleven defect structures with PBEsol, and then, with r²SCAN, the best at each charge that the defect held. A relaxation stops, often at its first step in the second functional, once it is predicted to gain under 4 meV more in the first or 8 meV in the second, and that gain is counted. One that runs out of steps may have up to 50 meV left. The size correction (after Kumagai and Oba) uses a static permittivity of 8.1.", "Only its likeliest places were calculated, so a lower one may have been missed. Only the nearest neighbours are listed, so longer bonds may be left out. HSE06 often makes so wide a gap too narrow, by a few tenths of an eV or, in the widest, by over 2 eV, so levels may lie further from one edge or both than is given, and one just inside the true gap may be missed. The edges' error also passes into the formation energies of charged states, and of those with a shallow or localised carrier.", "The remaining notes are on the crystal's structure and ground state.", "The gap in r²SCAN is typically 20 to 30% too narrow, by our tests."], "structure": {"cell": {"a": 8.176}, "sites": [["Zn", "8c", 0.1658, 0.1658, 0.1658], ["P", "12d", 0.25, 0.5, 0], ["N", "24g", 0.1401, 0.1401, 0.41], ["S", "2a", 0, 0, 0]], "relaxed_in": "r²SCAN", "starting_structure": "a calculated one from the Materials Project"}, "values": {"host_band_gap_eV": 5.83, "stable_charges": [1, -1], "transition_levels": [{"charges": "+1/-1", "above_valence_band_eV": 3.77, "below_conduction_band_eV": 2.06}], "formation_energy_with_fermi_level_at_valence_band_top_eV": {"+1": -1.05, "0": 3.18, "-1": 6.49}, "formation_energy_with_fermi_level_in_mid_gap_eV": 1.86, "growth_for_these_energies": {"favours_the_defect": "most", "chemical_potentials_from_elements_at_0_K_eV": {"H": -0.71}, "in_equilibrium_with": ["H₂ gas at 1000 K and 1 bar"]}, "capture_of_a_carrier": {"charge_before": -1, "captures": "hole", "zero_phonon_line_eV": 3.31, "relaxation_energy_eV": 1.82, "mean_phonon_energy_meV": null, "huang_rhys_factor": null, "classical_barrier_to_nonradiative_capture_eV": null, "emission_peak_if_radiative_eV": 1.49, "emission_width_at_300_K_eV": 0.87}}, "ground_state": {"method": "r²SCAN", "program": "our DFT code", "energy_above_hull_meV_per_atom": 0, "magnetic_order": "none"}, "notes_on_the_results": {"notes": ["Aligned by the mean electrostatic potential, HSE06's valence-band top lies 0.68 eV below r²SCAN's, and its conduction-band bottom 0.34 eV above r²SCAN's, whose gap is 4.81 eV with the supercell's settings. Unless it is said below, a deep level stays put while those edges move, so its depth changes by that edge's shift.", "The level (+1/−1) takes more than one electron at once (negative U), and there the charge 0 lies 0.46 eV higher.", "At a charge of +1, it has 1 N at 1.04 Å. At a charge of −1, it has 1 P at 1.47 Å.", "At a charge of −1 the defect can capture a hole from the valence-band top, which frees 3.31 eV. The atoms then rearrange, by 5.0 amu^½ Å in mass-weighted distance, and give 1.82 eV to phonons, so the emission peaks at 1.49 eV. Of that relaxation, 0.20 eV is the correction for the cell's size, mostly for the ions' polarisation beyond it. The motion and its forces are only those within the cell. An atom moves by 1.5 Å or more, so that distance is too long if a like site lies nearer. By the forces that set off that motion, the phonons' mean energy is 62 meV, and so the Huang–Rhys factor is 29. That makes the band 0.79 eV wide at half its height in the cold, and 0.87 eV at 300 K. The two states' parabolas cross 0.31 eV up, which is the classical barrier to capture without light. Any error in HSE06's gap passes into these energies. This capture is at the level (0/−1), 3.31 eV above the valence-band top and 2.51 eV below the conduction-band bottom. That isn't among the levels above, since the state at a charge of 0 misses being stable by 0.46 eV where it comes nearest. In that state, with one unpaired electron and 51% of the atoms' spin on one H, it has 1 Zn at 1.91 Å, 1 S at 2.15 Å and 1 N at 2.30 Å. One pair of parabolas doesn't describe so long a move, so the phonons' energy, the Huang–Rhys factor and the barrier can't be trusted. The hole is taken from its band's edge, though by this method it first traps itself in this crystal, by perhaps 0.22 eV, which would lower the zero-phonon line by as much. In our tests in GaN, this method's emission peaks were 0.15 to 0.9 eV too low.", "H₂ is taken as no richer than at 1000 K and 1 bar, and all else is at 0 K. Steam and hydrogen's other gaseous compounds are counted only as solids at 0 K, so in a crystal that hydrogen reduces easily the true formation energy is higher. With the Fermi level less than 1.05 eV above the valence-band top its energy is below zero, so it would form until it had pushed the Fermi level back."]}, "run_times": {"this_property": ["Our DFT code, r²SCAN single point (23 atoms, 32 k-points): 10 s on 4 vCPUs (AMD EPYC).", "Our DFT code, HSE06 single point with band energies (23 atoms, 3×3×3 k-mesh, bands at 4 k-points): 62 s on 16 vCPUs (AMD EPYC).", "Our DFT code, r²SCAN single point with band energies (23 atoms, 4×4×4 k-mesh, bands at 4 k-points): 13 s on 4 vCPUs (AMD EPYC).", "Our DFT code, r²SCAN DFPT Γ-point phonons, permittivity and Born charges with their ground state (23 atoms, 32 k-points, further k-points of its own for the field's response): 43 s on 16 vCPUs (AMD EPYC).", "pydefect, finite-size charge corrections, 12 runs: 2 to 3 s each on 4 vCPUs (Intel Xeon), summing to 25 s.", "Its runs, timed or not, include those on the perfect crystal, and any on an element, but not those behind its hull of competing phases."]}}